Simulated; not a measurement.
{"formula": "La2ScVS6", "space_group": "P2_1/c", "property": "refractive index and optical absorption", "method": {"name": "r²SCAN by independent particles, moved to HSE06's gap, without excitons, local fields, phonons or spin–orbit coupling", "program": "dft", "known_error": "We have no test on magnets, and in our tests on 54 other crystals with direct gaps over 1.2 eV, it missed the refractive index measured below the gap by 3% on average."}, "notes": ["HSE06 can open a false gap in a magnetic chalcogenide, pnictide or intermetallic compound of V, Cr, Fe, Co or Ni that is really a metal, or make a real gap far too wide: in one of our tests three times the measured one.", "The onsets share the error of HSE06's gap. In our tests on 44 magnetic insulators of 3d metals, HSE06 missed the measured gap, mostly an edge of absorption, by 0.7 eV on average, and was usually too wide.", "The remaining notes are on the crystal's structure and ground state.", "r²SCAN can choose the wrong magnetic order, or give one to a crystal that really has none."], "caution": "Some of these results are doubtful; see the notes after them.", "values": {"refractive_index_at_long_wavelengths": 2.71, "electronic_permittivity": 7.35, "refractive_index_at_589_nm": 2.53, "refractive_index_at_589_nm_by_polarisation": {"at 23° from c": 2.42, "along b": 2.45, "at 11° from a": 2.73}, "birefringence_at_long_wavelengths": 0.086, "birefringence_at_589_nm": 0.307, "abbe_number": null, "onset_of_direct_absorption_at_1_per_μm_eV": 1.66, "onset_above_band_gap_eV": 0.05, "onset_of_direct_absorption_at_10_per_μm_eV": 1.93, "direct_absorption_at_589_nm_per_μm": 11, "efficiency_of_an_ideal_solar_cell_0.5_μm_thick_by_direct_absorption_percent": 27.6}, "structure": {"cell": {"a": 6.491, "b": 7.108, "c": 11.44, "beta": 124.08}, "sites": [["La", "4e", 0.2832, 0.092, 0.7505], ["Sc", "2a", 0, 0, 0], ["V", "2d", 0.5, 0, 0.5], ["S", "4e", 0.1508, 0.0235, 0.2568], ["S", "4e", 0.242, 0.6866, 0.0525], ["S", "4e", 0.3746, 0.1957, 0.0526]], "relaxed_in": "r²SCAN", "starting_structure": "a calculated one from the Alexandria database"}, "ground_state": {"method": "r²SCAN", "program": "dft", "energy_above_hull_meV_per_atom": 14, "magnetic_order": "ferromagnetic"}, "notes_on_the_results": {"notes": ["Every transition is moved up by 1.14 eV, which makes the least direct gap 1.60 eV, as in HSE06. That is also its band gap.", "The transition across r²SCAN's least direct gap, at Γ, is forbidden or nearly so: its Kane energy 2|p|²/m is under 0.01 eV. The first transition at that point whose mean Kane energy is 1 eV or more lies 1.65 eV higher.", "Some polarisation reaches 1 per μm at 1.63 eV, and at 1.75 eV all of them do, a spread of 0.13 eV. The first polarisation lies along b and the last at 19° from a, 90° apart.", "Up to 9 eV, the mean ε₂, smoothed, has peaks of 3.0 at 2.0 eV, 8.9 at 5.1 eV and 8.2 at 7.0 eV.", "Light of 589 nm lies above the direct gap, so the index there is the real part of a complex one, which we haven't tested and which can change fast with the wavelength. The mean index doesn't rise from 656 nm to 486, where it is 3.22 and 2.95, so it has no Abbe number.", "Sunlight (AM1.5G) offers 25.4 mA/cm² above the band gap of 1.60 eV, of which a film 500 nm thick on a mirror, with no reflection at its front, absorbs 23.0. With only the radiative loss of a perfect absorber with that gap, a film's efficiency would be 27.6%. That is as uncertain as the absorption near the edge.", "The shift exceeds the gap that it corrects, so the strength of the absorption near the edge is uncertain. Where that absorption is strong, the index is uncertain too, even at long wavelengths. In a magnet one shift for all transitions is crude, and those within an ion's own shell, which colour many such crystals, are missing. r²SCAN misplaces the f levels of La, so the transitions from or to them are unreliable.", "The remaining notes are on the crystal's structure and ground state.", "The gap depends on the magnetic order: on the k-points of the final runs in r²SCAN, an order with opposed spins at +1.4 meV per V has a gap about 0.3 eV wider than the given order's.", "Calculated moments can open a gap as narrow as this crystal's in one that is really a metal, as r²SCAN's do in TaSe₂, though a real gap may also be wider."]}, "run_times": {"this_property": ["HSE06 single point with band energies (20 atoms, 24 k-points, bands at 4 k-points, spin-polarised): 2.1 min on 16 vCPUs (AMD EPYC).", "r²SCAN single point with independent-particle optics, 2 runs (20 atoms, 96 k-points, spin-polarised): 2.0 min (1 k-point for the optics, 93 empty bands) and 27 min (151 empty bands) on 16 vCPUs (AMD EPYC).", "Together these used 8.3 vCPU-hours."]}}